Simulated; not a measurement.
{"material": "amorphous Si₆₈Zn₁₅Al₁₂La₅ oxide", "family": "silicate glasses and oxynitrides", "design": {"base": "Si", "second": "La", "second_percent": 5, "third": "Al", "third_percent": 12, "fourth": "Zn", "fourth_percent": 15, "nitrogen": 0}, "nominal_atomic_percent": {"Al": 4.34, "La": 1.81, "O": 63.83, "Si": 24.59, "Zn": 5.42}, "method": "One cell of this glass, which learned potentials quenched from the melt and DFT then relaxed. One cell's values scatter about the glass's. Springs kept the hot anions from pairing. So fast a quench leaves more disorder than a real glass has, and the composition may really crystallise or unmix. VASP then calculated the cells in r²SCAN+rVV10 at one k-point, without spin. A cell counts as relaxed if no force is over 0.15 eV/Å. A learned potential proposes how the ions follow a strain or a field, and directions in which it slides are pinned. That can leave one cell's modulus a fifth too high. The moduli are Voigt's averages, an upper bound. Neighbours are counted within 1.32 times the cation's usual distance to its three nearest anions, and their means are over the cations. The mean bond length averages each kind of bond's median. The formation energy is from the elements' crystals and molecules, whose runs had their own cutoff and k-meshes, with no correction. The electrons' responses are plain r²SCAN's. The spectrum is of independent electrons on a finer mesh, with the empty bands raised by HSE06's shift. Tauc's line is fitted where α is 30,000 to 200,000 per cm, and no gap is given where it ends well below the cells' lowest transitions. The index is at 633 nm, from ε∞ in a finite field, with that spectrum's dispersion.", "check_against_measurements": {"summary": "Against measurements on dense films and bulk glasses of oxides and oxynitrides, this method's mean error, and its root-mean-square error in a change, were: density 1% low and 5% (45 cases); Young's modulus 18% low and 21% (29 cases); index 1% high and 3% (34 cases); dielectric constant κ 3% low and 37% (76 cases); Tauc gap 13% low and 23% (31 cases, and 1 with no value). Over amorphous materials of all sorts, they were 1% high and 2% for 50 bond lengths, and 1% high and 13% for 53 coordination numbers. No formation energy or thermal conductivity was compared.", "properties": {"density": {"bar": "met", "least_change_taken_as_resolved": "12%"}, "Young's modulus": {"bar": "missed, with an error in a change of 21% (23% among films), against a bar of 11% and 64% for predicting no change", "least_change_taken_as_resolved": "26%"}, "refractive index": {"bar": "missed, with an error in a change of 4.1% among films, against a bar of 3.5% and 19% for predicting no change", "least_change_taken_as_resolved": "7%"}, "dielectric constant κ": {"bar": "missed, with an error in a change of 37% (45% among films), against a bar of 15% and 90% for predicting no change", "least_change_taken_as_resolved": "57%"}, "Tauc gap": {"bar": "missed, with an error in a change of 23%, against a bar of 9% and 39% for predicting no change", "least_change_taken_as_resolved": "26%"}, "mean bond length": {"bar": "missed, with an error in a change of 2.7% among films, against a bar of 2% and 22% for predicting no change", "least_change_taken_as_resolved": "4%"}, "mean coordination number": {"bar": "missed, with an error in a change of 13% (15% among films), against a bar of 10% and 69% for predicting no change", "least_change_taken_as_resolved": "17%"}}}, "atoms_in_the_cell": {"Al": 4, "La": 2, "O": 62, "Si": 24, "Zn": 5}, "density_g_per_cm3": 2.998, "youngs_modulus_gpa": 66.6, "mean_coordination": 4.143, "mean_bond_length_angstrom": 1.765, "formation_energy_ev_per_atom": -2.911, "bulk_modulus_gpa": 45.912, "shear_modulus_gpa": 26.466, "failures": [], "structure_from_the_learned_potential": {"cubic_cell_side_angstrom": 11.029, "positions_angstrom": {"Al": [[5.413, 1.814, 9.459], [2.278, 10.901, 5.256], [2.266, 6.761, 3.761], [8.699, 8.466, 7.544]], "La": [[10.643, 10.45, 10.239], [9.522, 1.446, 3.732]], "O": [[8.153, 5.039, 5.14], [2.99, 5.259, 8.792], [3.371, 7.082, 2.51], [4.064, 4.916, 6.473], [2.061, 1.959, 7.716], [8.287, 7.473, 0.841], [4.428, 9.494, 2.381], [3.219, 8.287, 0.289], [10.465, 2.14, 7.703], [7.992, 6.915, 7.76], [7.272, 1.125, 1.907], [1.232, 7.944, 9.605], [0.727, 7.276, 7.011], [6.082, 0.762, 10.63], [5.625, 7.519, 1.162], [1.306, 1.644, 10.914], [0.538, 10.869, 8.049], [7.516, 5.76, 2.654], [9.488, 4.49, 7.276], [5.628, 5.844, 8.398], [2.578, 9.508, 6.382], [5.222, 3.04, 1.992], [0.09, 1.574, 2.216], [6.288, 0.332, 5.577], [2.224, 10.431, 3.532], [0.548, 3.925, 0.997], [6.458, 3.15, 9.237], [9.132, 3.31, 9.619], [5.083, 1.04, 7.887], [3.668, 0.762, 5.841], [10.615, 5.747, 5.26], [9.648, 8.269, 5.771], [3.666, 3.474, 4.188], [2.656, 10.717, 9.619], [6.714, 7.866, 9.827], [7.48, 9.327, 4.52], [7.474, 3.432, 0.631], [9.968, 10.078, 3.787], [0.816, 0.779, 5.657], [9.856, 9.003, 8.677], [9.998, 3.173, 4.968], [8.782, 0.35, 10.93], [3.725, 2.107, 10.063], [5.72, 4.964, 4.393], [6.993, 9.695, 0.812], [3.785, 7.44, 7.572], [10.043, 5.754, 1.825], [0.727, 9.009, 1.007], [5.123, 8.988, 5.833], [3.242, 7.197, 5.109], [4.209, 1.038, 3.223], [2.566, 2.699, 1.972], [3.074, 0.232, 1.063], [7.46, 9.574, 7.089], [7.5, 3.244, 3.278], [5.5, 2.783, 5.896], [1.363, 5.43, 3.082], [1.266, 6.409, 0.606], [7.64, 5.413, 9.946], [0.516, 4.317, 8.899], [9.158, 7.676, 3.295], [0.829, 7.842, 4.293]], "Si": [[0.684, 1.226, 7.236], [7.649, 3.806, 10.076], [7.225, 4.773, 3.882], [4.717, 4.07, 5.283], [6.887, 8.152, 0.377], [1.088, 2.457, 1.331], [4.174, 8.07, 1.593], [1.641, 7.926, 0.15], [7.298, 0.214, 0.468], [3.685, 8.271, 6.179], [9.6, 4.55, 5.669], [5.151, 1.256, 6.264], [3.503, 10.786, 2.524], [11.025, 7.252, 5.584], [4.137, 5.863, 7.818], [2.779, 0.892, 10.65], [0.594, 5.394, 1.685], [10.177, 3.583, 8.418], [7.0, 6.511, 8.939], [8.759, 6.641, 2.122], [3.901, 2.6, 2.844], [6.803, 2.697, 1.879], [9.009, 8.889, 4.313], [6.548, 9.762, 5.808]], "Zn": [[3.199, 0.277, 7.918], [0.801, 8.972, 7.932], [2.339, 3.431, 8.913], [0.571, 9.344, 2.911], [1.184, 6.169, 8.71]]}}, "structure_relaxed_by_dft": {"cubic_cell_side_angstrom": 10.962, "positions_angstrom": {"Al": [[5.446, 1.886, 9.359], [2.211, 10.779, 5.219], [2.177, 6.563, 3.701], [8.677, 8.444, 7.428]], "La": [[10.612, 10.481, 10.134], [9.403, 1.423, 3.66]], "O": [[8.111, 5.072, 5.129], [3.034, 5.321, 8.893], [3.304, 6.967, 2.497], [4.09, 4.766, 6.613], [2.126, 2.139, 7.587], [8.211, 7.52, 0.868], [4.368, 9.389, 2.482], [3.167, 8.271, 0.33], [10.452, 2.071, 7.824], [8.134, 6.873, 7.852], [7.164, 1.142, 1.965], [1.198, 8.003, 9.519], [0.687, 7.221, 6.991], [6.106, 0.856, 10.552], [5.55, 7.442, 1.157], [1.389, 1.547, 10.833], [0.914, 10.879, 8.023], [7.405, 5.763, 2.65], [9.384, 4.379, 7.267], [5.677, 5.904, 8.356], [2.443, 9.268, 6.143], [5.119, 3.057, 2.029], [0.006, 1.593, 2.113], [6.197, 0.205, 5.445], [2.156, 10.408, 3.473], [0.593, 3.88, 0.791], [6.475, 3.237, 9.17], [9.122, 3.347, 9.674], [5.159, 1.102, 7.806], [3.625, 0.613, 5.898], [10.6, 5.627, 5.267], [9.571, 8.163, 5.692], [3.546, 3.547, 4.206], [2.963, 10.646, 9.596], [6.687, 7.919, 9.779], [7.387, 9.115, 4.365], [7.397, 3.434, 0.688], [9.871, 9.988, 3.737], [0.803, 0.811, 5.626], [9.839, 9.221, 8.412], [9.871, 3.09, 4.976], [8.746, 0.283, 0.042], [3.771, 2.198, 10.004], [5.645, 4.998, 4.452], [6.798, 9.687, 0.883], [3.76, 7.387, 7.488], [9.87, 5.589, 1.648], [0.689, 9.031, 0.975], [4.996, 8.784, 5.582], [3.142, 6.847, 5.099], [4.152, 1.066, 3.335], [2.486, 2.668, 2.015], [3.257, 0.298, 1.088], [7.294, 9.342, 6.935], [7.395, 3.261, 3.323], [5.449, 2.686, 5.703], [1.232, 5.308, 2.962], [1.173, 6.421, 0.546], [7.602, 5.462, 10.03], [0.543, 4.341, 8.84], [9.221, 7.526, 3.241], [0.821, 7.725, 4.237]], "Si": [[0.778, 1.31, 7.194], [7.628, 3.85, 10.089], [7.136, 4.798, 3.905], [4.651, 4.048, 5.3], [6.79, 8.155, 0.409], [1.071, 2.423, 1.262], [4.113, 7.995, 1.629], [1.595, 7.937, 0.127], [7.227, 0.238, 0.529], [3.58, 8.068, 6.023], [9.522, 4.484, 5.666], [5.132, 1.18, 6.179], [3.512, 10.738, 2.567], [10.962, 7.155, 5.546], [4.161, 5.848, 7.852], [2.926, 0.903, 10.601], [0.513, 5.318, 1.539], [10.14, 3.568, 8.437], [7.034, 6.539, 8.955], [8.677, 6.563, 2.06], [3.81, 2.616, 2.899], [6.698, 2.717, 1.927], [8.945, 8.753, 4.221], [6.42, 9.554, 5.63]], "Zn": [[3.187, 0.37, 7.887], [0.862, 8.976, 7.779], [2.401, 3.491, 8.916], [0.563, 9.264, 2.886], [1.196, 6.185, 8.674]]}}, "run_times": ["melt and quench on the learned potential PET-MAD-S 1.6 (with VASP's single points, to correct its pressure), 6 runs (97 to 102 atoms): 6,066 to 6,807 s each on 4 vCPUs (AMD EPYC).", "r²SCAN+rVV10 relaxation in VASP, 6 runs (97 to 102 atoms): 687 to 1,818 s each on 16 vCPUs (AMD EPYC, Intel Xeon).", "r²SCAN response to a field in VASP, 4 runs (97 to 102 atoms): 995 to 2,555 s each on 16 vCPUs (AMD EPYC, Intel Xeon).", "r²SCAN+rVV10 force constants in VASP, 4 runs (97 to 102 atoms): 909 to 1,674 s each on 16 vCPUs (AMD EPYC).", "r²SCAN+rVV10 elastic constants in VASP, 6 runs (97 to 102 atoms): 2,084 to 2,802 s each on 16 vCPUs (AMD EPYC).", "HSE06 levels in VASP, 4 runs (97 to 102 atoms): 167 to 378 s each on 16 vCPUs (AMD EPYC, Intel Xeon).", "r²SCAN optical spectrum in VASP, 4 runs (97 to 102 atoms): 549 to 891 s each on 16 vCPUs (AMD EPYC, Intel Xeon)."]}